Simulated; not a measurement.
{"formula": "Sr2Pt3AuAl4", "space_group": "P-4m2", "property": "optical response and colour of a metal", "method": {"name": "r²SCAN", "program": "dft", "known_error": "In our tests on 21 metals, its reflectance near 633 nm missed the measured one by 4 percentage points in the median, but by 19 to 28 in copper, TiN and AuAl₂, and in an earlier test by 38 in VN."}, "notes": ["The spectrum is that of independent particles, without local fields or spin–orbit coupling. The free electrons' damping isn't calculated, but taken as 0.1 eV. The transitions between bands are smeared by 0.1 eV, and their lifetimes, which would smooth peaks and dips, are left out.", "A reflectance is a flat surface's at normal incidence, and the colour is that of its mirror reflection in daylight. They and ε are means over polarisations. The film is free-standing and has that mean ε, and the sunlight is AM1.5G. The sphere is far smaller than the wavelength, and a value for a range is a mean over photon energy.", "The lowest plasmon is taken as the first energy at which ε₁ rises through zero with an ε₂ under 2, or under 5 if that zero is sharp. The strongest peak of energy loss can lie far higher. Over 8 eV ε₁ often grazes zero, so the plasmon can be many eV wide, and another zero could have counted. Its energy hasn't been tested against measurement."], "values": {"unscreened_plasma_energy_of_free_electrons_eV": 4.7, "least_unscreened_plasma_energy_over_polarisations_eV": 3.52, "polarisation_of_plasmon_and_onset": "across c", "lowest_plasmon_eV": 11.86, "interband_onset_eV": null, "reflectance_percent": {"450 nm": 64, "550 nm": 68, "633 nm": 72, "650 nm": 72}, "permittivity_at_633_nm": {"ε1": -14, "ε2": 13}, "interband_ε2": {"0.5 eV": 102, "0.75 eV": 59, "1 eV": 41, "1.25 eV": 28, "1.5 eV": 22, "2 eV": 12, "3 eV": 4.6, "5 eV": 4.6}, "plasmonic_quality_−ε1/ε2_at_633_nm": 1.0, "colour_CIELAB": {"L*": 86, "a*": 0, "b*": 5, "C*": 5}, "sunlight_absorbed_by_an_opaque_piece_percent": 29, "daylight_through_a_10_nm_film_percent": 34, "width_of_hyperbolic_range_eV": 0.0, "absorption_of_a_small_sphere_in_water_um2_per_um3": {"400 to 700 nm": 31, "700 to 1350 nm": 4.0}, "mean_interband_ε2_from_800_to_2500_nm": 45}, "structure": {"cell": {"a": 4.462, "c": 10.115}, "sites": [["Sr", "2g", 0, 0.5, 0.2469], ["Pt", "1a", 0, 0, 0], ["Pt", "2g", 0, 0.5, 0.6257], ["Au", "1b", 0.5, 0.5, 0], ["Al", "1c", 0.5, 0.5, 0.5], ["Al", "1d", 0, 0, 0.5], ["Al", "2g", 0, 0.5, 0.8754]], "relaxed_in": "r²SCAN", "starting_structure": "a calculated one from the Alexandria database"}, "ground_state": {"method": "r²SCAN", "program": "dft", "energy_above_hull_meV_per_atom": 45, "magnetic_order": "none"}, "notes_on_the_results": {"notes": ["The free electrons' plasma energy is 4.70 eV (5.2 across c and 3.5 along c). The plasmon is given for light polarised across c, where the crystal conducts best. That polarisation's ε₁ first rises through zero at 4.77 eV, but with an ε₂ of 4.3 that is too damped to count as a plasmon. With such a loss a zero counts only if its width is under a fifth of its energy, and this one's width is more than that energy. The lowest zero that is sharp, or has little loss, is the plasmon at 11.86 eV.", "Up to 8 eV, the mean ε₂ of the transitions between bands has local peaks of 5.8 at 3.4 eV and 5.1 at 5.5 eV. For light polarised across c, the ε₂ of the transitions between bands is already over 1 at 0.3 eV, the lowest energy that is looked at, so no onset is given. A clear window, in which it stays under 1 just above the plasmon, is looked for only where the plasmon lies under 5 eV.", "At 633 nm, depending on the polarisation, it reflects 70% across c and 76% along c, a contrast of 6 points.", "Between 0.5 and 5 eV, a small sphere of it in water absorbs with its most prominent peak at 3.00 eV, where its cross-section for each volume is 69 μm² per μm³ and ε is −2.8 + 3.8i for the polarisation that absorbs most. The sphere's plasmon needs ε₁ near −3.5 and a small ε₂.", "From 4.18 eV to 4.77 eV, ε₁ is negative for one polarisation and positive for another, and that is the widest of several such stretches. But to count as hyperbolic it has to be larger in size than ε₂ in both, and no such range is 0.05 eV wide. Within that stretch it comes nearest at 4.39 eV, where ε is −0.86 + 4.4i across c and 0.77 + 4.0i along c."]}, "run_times": {"this_property": ["r²SCAN single point with independent-particle optics (10 atoms, 294 k-points, 147-point k-mesh for the optics, 140 bands, k·p interpolation between the k-points): 1.7 min on 4 vCPUs (AMD EPYC)."]}}